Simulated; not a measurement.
{"formula": "Fe4OF6", "space_group": "C2/c", "property": "Bader charges", "method": {"name": "r²SCAN+U (U = 2.5 eV on Fe), with Bader's analysis of the density", "program": "our DFT code", "known_error": "In our tests on over 100 crystals, our DFT code's and VASP's mean charges of an element differed by 0.01 e in the median, and by about 0.3 e at most, in perchlorates, where our DFT code's match a calculation with all the electrons."}, "notes": ["A Bader charge is not an oxidation state: in a salt it's usually smaller, and in an alloy it also counts how the atoms share the space.", "Our own script averages the atoms' charges, and gives any maximum of the density on a bond between two like atoms of a non-metal or metalloid to those atoms.", "The remaining notes are on the crystal's structure and ground state.", "In our tests on five chlorides and bromides, the gap in r²SCAN with a U was up to 1.5 eV too narrow. We have tested no fluoride, whose gap may be several eV too narrow.", "r²SCAN+U can choose the wrong magnetic order, or give one to a crystal that really has none."], "caution": "The crystal's structure or ground state is in some doubt; see the notes after the results.", "values": {"mean_charges_e": {"Fe": 1.56, "O": -1.36, "F": -0.82}, "mean_basin_volumes_Å3": {"Fe": 10.1, "O": 13.9, "F": 12.1}}, "structure": {"cell": {"a": 9.873, "b": 10.068, "c": 5.113, "beta": 88.44}, "sites": [["Fe", "8f", 0.1138, 0.1407, 0.0307], ["Fe", "8f", 0.1283, 0.3819, 0.4437], ["O", "4e", 0, 0.255, 0.25], ["F", "4e", 0, 0.5441, 0.25], ["F", "4e", 0, 0.9651, 0.25], ["F", "8f", 0.2104, 0.2705, 0.7465], ["F", "8f", 0.2379, 0.4681, 0.1289]], "relaxed_in": "r²SCAN+U (U = 2.5 eV on Fe)", "starting_structure": "a calculated one from the Materials Project"}, "ground_state": {"method": "r²SCAN+U", "program": "our DFT code", "energy_above_hull_meV_per_atom": 36, "magnetic_order": "antiferromagnetic"}, "notes_on_the_results": {"notes": ["The remaining notes are on the crystal's structure and ground state.", "The lowest calculated mixture of competing phases rests on the fitted energy of Fe, with which that metal's compounds are usually off by 0.1 eV for each of its atoms, and seldom by over 0.3. Alloys and other metal-rich compounds of Fe are left out in r²SCAN+U, and one of them might lower the mixture."]}, "run_times": {"this_property": ["Our DFT code, r²SCAN+U single point with Bader charges (22 atoms, 144 k-points, spin-polarised): 95 s on 16 vCPUs (AMD EPYC)."]}}